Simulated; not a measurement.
{"formula": "Y3ScSb2", "space_group": "Immm", "property": "magnetic ordering temperature, exchange couplings and magnons", "method": {"name": "r²SCAN linear response, with a classical Monte Carlo", "program": "The DFT code and UppASD 6.0.2"}, "notes": ["The spins are turned slightly, with all the electrons free to relax, and the energy is mapped on E = −Σ J e·e over pairs of unit vectors, so a positive J favours parallel spins.", "The model leaves out anisotropy, which can hold a collinear order against a small gain.", "The Curie–Weiss temperature is much rougher than an ordering temperature, and can have the wrong sign where couplings compete.", "A coupling's neighbours are the number of such pairs that an atom of its first site has, on average.", "An element's sites are numbered as they come in the structure.", "The values leave out spin–orbit coupling.", "The remaining notes are on the crystal's structure and ground state.", "r²SCAN+rVV10 can give a metal moments that are too large, or that the real one lacks, and can choose the wrong order."], "values": {"curie_temperature_K": null, "mean_field_temperature_K": 562, "curie_weiss_temperature_K": 449, "model_keeps_the_order": false, "magnon_bandwidth_meV": null, "mean_spins_with_what_they_induce_μB": {"Y1": 1.04, "Sc": 1.5}, "chief_couplings": [{"pair": "Y1–Sc", "distance_Å": 3.11, "neighbours": 4, "J_meV": 41.6}, {"pair": "Y1–Sc", "distance_Å": 6.88, "neighbours": 4, "J_meV": 2.2}, {"pair": "Y1–Y1", "distance_Å": 4.34, "neighbours": 2, "J_meV": -28.2}, {"pair": "Y1–Y1", "distance_Å": 4.44, "neighbours": 2, "J_meV": 4.1}, {"pair": "Sc–Sc", "distance_Å": 4.34, "neighbours": 2, "J_meV": 15.3}, {"pair": "Sc–Sc", "distance_Å": 4.44, "neighbours": 2, "J_meV": -43.6}, {"pair": "Sc–Sc", "distance_Å": 9.75, "neighbours": 4, "J_meV": -2.7}, {"pair": "Sc–Sc", "distance_Å": 10.9, "neighbours": 8, "J_meV": -1.6}]}, "structure": {"cell": {"a": 4.342, "b": 4.444, "c": 16.683}, "sites": [["Y", "2a", 0, 0, 0], ["Y", "4j", 0.5, 0, 0.178], ["Sc", "2c", 0.5, 0.5, 0], ["Sb", "4j", 0.5, 0, 0.3655]], "relaxed_in": "r²SCAN+rVV10", "starting_structure": "a calculated one from the Alexandria database"}, "ground_state": {"method": "r²SCAN+rVV10", "program": "dft", "energy_above_hull_meV_per_atom": 32, "magnetic_order": "ferromagnetic"}, "notes_on_the_results": {"notes": ["In this calculation it is a metal. The moments on Y2 (0.41 μB) and Sb (0.13 μB) count as induced, and not as spins. Induced moments are by Hirshfeld's partitioning.", "All of one atom's couplings add up to: Y1 +127, Sc +129 meV. The model fades them out between 12 and 24 Å, and each sum is of the faded ones, though the chief couplings are given whole.", "Cooled in UppASD, the model ends in a spiral or canted state, 0.58 meV per spin below this order. That gain is 0.9% of the cooled state's energy. In that state the Y1–Sc pairs at 3.11 Å that are parallel in this order have a mean cosine of +0.91, and the Sc–Sc pairs at 4.44 Å that are parallel in this order have a mean cosine of +0.64.", "In a classical Monte Carlo (UppASD) the cooled state orders at 198 K, against 562 K in mean field. Since that state isn't the collinear order that was calculated, only the mean-field figure, which is nearly the same for both, is given as a value. Pairs with the small moments of Y1 carry 74% of the couplings. Such moments change their size as they turn, which the model leaves out, so the temperatures are rough.", "The response is on a k-mesh of 512 points, with a smearing of 0.1 eV.", "A metal's distant couplings converge slowly. In our test on 142 metals of up to 16 atoms, by the force theorem, a k-mesh 1.5 times as fine, with the couplings faded out by 36 Å, changed the mean-field temperature by a median 1%. It changed those stiffnesses and magnon speeds that we would give as values by a median 3%, and one in ten by over 14%, and it reversed the order's stability against small turns in 9 of the metals."]}, "run_times": {"this_property": ["r²SCAN single point (6 atoms, 96 k-points, spin-polarised, light settings): 13 s on 4 vCPUs (Intel Xeon).", "r²SCAN single point with exchange couplings (6 atoms, 512 k-points, spin-polarised): 17 min on 8 vCPUs (Intel Xeon).", "UppASD, classical Heisenberg Monte Carlo temperature scan with the model's ground state (2 spins and 720 couplings per cell, supercells of some thousands of spins): 12 min on 2 vCPUs (AMD EPYC).", "Together these used 2.7 vCPU-hours."]}}